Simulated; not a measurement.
{"formula": "Sr5OSe4", "space_group": "I4", "property": "Bader charges", "method": {"name": "r²SCAN+rVV10, with Bader's analysis of the density", "program": "our DFT code", "known_error": "In our tests on over 100 crystals, our DFT code's and VASP's mean charges of an element differed by 0.01 e in the median, and by about 0.3 e at most, in perchlorates, where our DFT code's match a calculation with all the electrons."}, "notes": ["A Bader charge is not an oxidation state: in a salt it's usually smaller, and in an alloy it also counts how the atoms share the space.", "Our own script averages the atoms' charges, and gives any maximum of the density on a bond between two like atoms of a non-metal or metalloid to those atoms.", "The remaining notes are on the crystal's structure and ground state.", "The gap in r²SCAN+rVV10 is typically 20 to 30% too narrow, by our tests."], "structure": {"cell": {"a": 9.5, "c": 6.189}, "sites": [["Sr", "2a", 0, 0, 0], ["Sr", "8c", 0.0897, 0.2728, 0.441], ["O", "2a", 0, 0, 0.3921], ["Se", "8c", 0.0937, 0.2998, 0.9382]], "relaxed_in": "r²SCAN+rVV10", "starting_structure": "a calculated one from the Alexandria database"}, "values": {"mean_charges_e": {"Sr": 1.5, "O": -1.54, "Se": -1.49}, "mean_basin_volumes_Å3": {"Sr": 19.4, "O": 23.0, "Se": 39.8}}, "ground_state": {"method": "r²SCAN+rVV10", "program": "our DFT code", "energy_above_hull_meV_per_atom": 109, "magnetic_order": "none"}, "run_times": {"this_property": ["Our DFT code, r²SCAN+rVV10 single point with Bader charges (10 atoms, 160 k-points): 48 s on 4 vCPUs (AMD EPYC)."]}}